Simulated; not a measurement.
{"formula": "La2Si3O9", "space_group": "C2/m", "property": "elastic stiffness", "method": {"name": "r²SCAN, from the stresses under strains of about 1% with the atoms relaxed, at 0 K", "program": "dft", "known_error": "In our tests of r²SCAN on semiconductors and insulators without moments, the bulk modulus was typically 6% from the measured one (167 crystals), and the shear modulus 4%, mostly too high (57)."}, "notes": ["The constants are the independent ones, in Voigt's notation, with x along a and y in the plane of a and b.", "The first three moduli are a polycrystal's, as Hill's means of Reuss's and Voigt's bounds, and they give the sound speeds and the Debye temperature. The hydrostatic bulk modulus is a single crystal's, in the limit of zero pressure. The minimum conductivity is Cahill's estimate of what vibrations alone would carry in the same solid fully disordered, at high temperature, and isn't the crystal's.", "An elastically stable crystal can still have unstable vibrations.", "The remaining notes are on the crystal's structure and ground state.", "The gap in r²SCAN is typically 20 to 30% too narrow, by our tests."], "caution": "The crystal's structure or ground state is in some doubt; see the notes after the results.", "structure": {"cell": {"a": 16.621, "b": 5.489, "c": 7.393, "beta": 111.34}, "sites": [["La", "4i", 0.1135, 0, 0.7141], ["La", "4i", 0.2102, 0, 0.3296], ["Si", "4g", 0, 0.2367, 0], ["Si", "4i", 0.3314, 0, 0.9566], ["Si", "4i", 0.4316, 0, 0.5732], ["O", "4h", 0, 0.2976, 0.5], ["O", "4i", 0.0222, 0, 0.1703], ["O", "4i", 0.2635, 0, 0.7375], ["O", "4i", 0.2877, 0, 0.1155], ["O", "4i", 0.4761, 0, 0.8238], ["O", "8j", 0.1083, 0.2541, 0.0134], ["O", "8j", 0.1436, 0.2792, 0.4876]], "relaxed_in": "r²SCAN", "starting_structure": "a calculated one from the Materials Project"}, "values": {"bulk_modulus_GPa": 169, "shear_modulus_GPa": 83.5, "young_modulus_GPa": 215, "poisson_ratio": 0.29, "elastically_stable": true, "elastic_constants_GPa": {"C11": 357, "C12": 127, "C13": 128, "C22": 301, "C23": 105, "C33": 210, "C44": 74.3, "C55": 91.4, "C66": 94.4, "C15": -34.4, "C25": -1.0, "C35": -19.4, "C46": 11.9}, "density_g_per_cm3": 5.35, "hydrostatic_bulk_modulus_GPa": 162, "bulk_modulus_bounds_GPa": [162, 176], "shear_modulus_bounds_GPa": [81.0, 86.0], "universal_anisotropy_index": 0.39, "bulk_over_shear_modulus": 2.03, "young_moduli_along_x_y_z_GPa": [257, 233, 149], "linear_compressibilities_along_x_y_z_per_TPa": [1.11, 1.69, 3.36], "longitudinal_sound_speed_km_per_s": 7.24, "transverse_sound_speed_km_per_s": 3.95, "mean_sound_speed_km_per_s": 4.41, "debye_temperature_K": 586, "minimum_lattice_thermal_conductivity_W_per_m_K": 1.7}, "ground_state": {"method": "r²SCAN", "program": "dft", "energy_above_hull_meV_per_atom": 72, "magnetic_order": "none"}, "notes_on_the_results": {"notes": ["The remaining notes are on the crystal's structure and ground state.", "The crystal's relaxation began in space group P-1 with 28 atoms in the primitive cell, and ended within 0.03 Å of the higher symmetry of space group C2/m.", "Another structure of this formula, one from the Materials Project in space group P6_3/m, lies 29 meV per atom below the crystal."]}, "run_times": {"this_property": ["r²SCAN relaxation in a fixed cell for the elastic constants, 13 runs (28 atoms, 80 k-points): from 10 s (1 step) to 2.0 min (6 steps) on 16 vCPUs, summing to 14 min."]}}